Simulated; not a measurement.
{"formula": "Ni9Sb2As", "space_group": "P4/mmm", "property": "orbital make-up of the electronic states", "method": {"name": "r²SCAN, with Löwdin's projections of the states", "program": "our DFT code", "known_error": "In our tests on 61 crystals, our DFT code and VASP agreed within 0.05 eV on a centre and 1 point on a share nine times in ten, but another choice of orbitals often changes a share by 10 to 60% of itself, and typically moves a centre by 0.1 eV, or by 0.3 for an early metal's d and 0.7 for a metal's p."}, "notes": ["Our DFT code projects the states on free atoms' orbitals, made orthogonal by Löwdin's method, and our own script averages over energy, so counts and shares are approximate.", "A shell's centre is the mean energy of the middle 80% of its filled states, over all its element's atoms, and its marks are the means around their 10% and 90% points. Its count includes its share of the bonds, so a formally empty shell has one too.", "Energies are from the Fermi level, and states are counted down to −12 eV, or −17 for Sb 5s, Sb 5p, As 4s and As 4p. A shell may have gaps between its marks, so its centre is a mean and needn't be a level. Weight in a distant band can pull a mark far out, and the centre too.", "Densities of states are of both spins, and are converged to about 5%, except beside narrow peaks and in dips. Those at the Fermi level are averaged over about 0.1 eV, so beside a steep edge they take in its tail.", "The rest of the states lies in shells that aren't named, such as most elements' outer s, or in no orbital, as between the atoms. Most metals' empty p shells aren't projected on, so their neighbours' counts and shares take in part of that weight.", "These states are calculated without spin–orbit coupling, which would split Sb 5p."], "caution": "The crystal's structure or ground state is in some doubt; see the notes after the results.", "structure": {"cell": {"a": 3.657, "c": 10.888}, "sites": [["Ni", "1a", 0, 0, 0], ["Ni", "2e", 0, 0.5, 0.5], ["Ni", "2g", 0, 0, 0.3273], ["Ni", "4i", 0, 0.5, 0.1564], ["Sb", "2h", 0.5, 0.5, 0.3292], ["As", "1c", 0.5, 0.5, 0]], "relaxed_in": "r²SCAN", "starting_structure": "a calculated one from the Alexandria database"}, "values": {"filled_shells": {"Ni 3d": {"electrons_per_atom": 8.9, "centre_eV": -2.08, "lower_mark_eV": -4.0, "upper_mark_eV": -0.8}, "Sb 5s": {"electrons_per_atom": 1.6, "centre_eV": -11.15, "lower_mark_eV": -12.8, "upper_mark_eV": -4.7}, "Sb 5p": {"electrons_per_atom": 3.5, "centre_eV": -5.54, "lower_mark_eV": -7.7, "upper_mark_eV": -2.6}, "As 4s": {"electrons_per_atom": 1.7, "centre_eV": -12.77, "lower_mark_eV": -14.0, "upper_mark_eV": -6.0}, "As 4p": {"electrons_per_atom": 3.7, "centre_eV": -5.78, "lower_mark_eV": -7.7, "upper_mark_eV": -2.7}}, "states_at_the_fermi_level_per_eV_per_atom": 0.92, "mean_states_per_eV_per_atom_in_ranges_from_the_fermi_level": {"−1.5 to 0 eV": 1.68, "−0.3 to 0 eV": 0.79, "0 to 0.3 eV": 0.91, "0 to 1.5 eV": 0.5}, "shares_at_the_fermi_level_percent": {"Ni 3d": 80, "Sb 5p": 10, "As 4p": 5, "Sb 5s": 1, "the rest": 4}, "states_at_the_fermi_level_per_eV_per_atom_of_its_element": {"Ni 3d": 0.98, "Sb 5s": 0.035, "Sb 5p": 0.54, "As 4s": 0.051, "As 4p": 0.57}}, "ground_state": {"method": "r²SCAN", "program": "our DFT code", "energy_above_hull_meV_per_atom": 59, "magnetic_order": "ferromagnetic", "kind_of_order_is_decided_in_this_method": false}, "notes_on_the_results": {"notes": ["Within 1.5 eV of the Fermi level the density of states, per eV and atom and averaged over about 0.1 eV, is highest (3.85) at −1.45 eV. It stays above half of that from −1.78 to −1.02 eV, which reaches beyond those 1.5 eV. Within 1.5 eV of the Fermi level it is lowest (0.27) at the upper end of that range.", "The remaining notes are on the crystal's structure and ground state.", "The magnetic order is undecided, since the lowest states are too close to rank with confidence. DFT often gives a metal weak moments that the real one lacks, so this one's may not be real."]}, "run_times": {"this_property": ["Our DFT code, r²SCAN single point with density of states (12 atoms, 400 k-points, 1,944-point k-mesh for the density of states, spin-polarised): 1.8 min on 16 vCPUs (Intel Xeon)."]}}